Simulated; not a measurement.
{"formula": "Ce7Ni3", "space_group": "P6_3mc", "property": "the elastic constants, and the bulk, shear and Young's moduli", "method": {"name": "small strains, starting from the crystal as relaxed in PBEsol", "program": "our DFT code", "run_in": "PBEsol", "as_run": ["Our DFT code strained the relaxed crystal, in PBEsol."], "in_general": "The cell is strained slightly along each independent direction, its atoms are relaxed, and the elastic constants are read from the stresses, in the ground state's own method and magnetic order. The moduli are Hill's means for a dense polycrystal at 0 K. They say how a perfect crystal gives at first, and nothing of when it yields or breaks. Our DFT code, VASP or ABINIT gives the forces and stresses, and our own scripts fit the constants to them. Outside our DFT code they also relax the atoms, and they correct VASP's stress for its cutoff."}, "notes": ["Our DFT code strained the relaxed crystal, in PBEsol."], "caution": "Some of these results are doubtful; see the notes after them.", "values": {"bulk_modulus_in_GPa": 60, "shear_modulus_in_GPa": 15, "Young's_modulus_in_GPa": 41}, "structure": {"cell": {"a": 9.294, "c": 5.862}, "sites": [["Ce", "2b", "1/3", "2/3", 0], ["Ce", "6c", 0.1307, 0.8693, 0.1803], ["Ce", "6c", 0.4589, 0.5411, 0.4437], ["Ni", "6c", 0.1867, 0.8133, 0.7198]], "relaxed_in": "PBEsol", "starting_structure": "a measured one from the Crystallography Open Database"}, "notes_on_the_results": {"notes": ["Elastic constants in GPa (atoms relaxed under strains of about 2%, x along a and y in the plane of a and b): C₁₁ = 74.0, C₁₂ = 48.9, C₁₃ = 50.8, C₃₃ = 94.7, C₄₄ = 16.2.", "A polycrystal, by Hill's mean: bulk modulus 59.9 GPa, shear modulus 15.0 GPa, Young's modulus 41.4 GPa, Poisson's ratio 0.38.", "A strain moves atoms by up to 0.09 Å, so a constant may depend on the strain's size."]}, "run_times": {"this_calculation": ["Our DFT code, PBEsol relaxation in a fixed cell for the elastic constants, 5 runs (20 atoms, 768 k-points): from 4.4 min (4 steps) to 49 min (6 steps) on 16 vCPUs (AMD EPYC), summing to 1.8 h.", "Our DFT code, PBEsol single point for the elastic constants (20 atoms, 768 k-points): 3.4 min on 16 vCPUs (Intel Xeon).", "Together these used 29 vCPU-hours."]}}